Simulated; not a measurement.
{"formula": "BaSi6ON8", "space_group": "Imm2", "property": "point defect", "of": {"defect": "F on O's site"}, "method": {"name": "HSE06 supercell at one k-point, with the atoms held where r²SCAN left them after a search in PBEsol, and corrected for its size", "program": "VASP 6.6.1, with our DFT code for the band gap and the permittivities, and pydefect 0.10.1 for the correction", "known_error": "Twenty donors' levels were 0.13 eV from measured ones on average, but the eight deeper than 0.1 eV were 0.3 off and the worst 1.2."}, "notes": ["Charges from +1 to −3 were calculated, in a supercell of 64 atoms whose images lie 9.5 Å apart. There, at one mean-value k-point, away from Γ, VASP relaxed 16 defect structures with PBEsol, and then, with r²SCAN, the best at each charge that the defect held. A relaxation stops, often at its first step in the second functional, once it is predicted to gain under 4 meV more in the first or 8 meV in the second, and that gain is counted. One that runs out of steps may have up to 50 meV left. The size correction (after Kumagai and Oba) uses a static permittivity of 11.3 to 11.9 by axis.", "A charge more negative than −1 would be unusual for this defect, and isn't counted. Its last electrons may be trapped on the host's atoms beside it.", "Only the nearest neighbours are listed, so longer bonds may be left out.", "The remaining notes are on the crystal's structure and ground state.", "The gap in r²SCAN is typically 20 to 30% too narrow, by our tests."], "caution": "Some of these results are doubtful; see the notes after them.", "values": {"host_band_gap_eV": 5.62, "stable_charges": [1, -1], "further_charges_may_be_stable": true, "transition_levels": [{"charges": "+1/-1", "above_valence_band_eV": 3.46, "below_conduction_band_eV": 2.17}]}, "structure": {"cell": {"a": 8.12, "b": 9.717, "c": 4.841}, "sites": [["Ba", "2a", 0, 0, 0], ["Si", "4d", 0, 0.339, 0.4615], ["Si", "8e", 0.1959, 0.3406, 0.9653], ["O", "2b", 0, 0.5, 0.379], ["N", "4c", 0.2282, 0, 0.4356], ["N", "4d", 0, 0.3121, 0.8111], ["N", "8e", 0.1747, 0.2776, 0.3037]], "relaxed_in": "r²SCAN", "starting_structure": "a calculated one from the Materials Project"}, "ground_state": {"method": "r²SCAN", "program": "our DFT code", "energy_above_hull_meV_per_atom": 0, "magnetic_order": "none"}, "notes_on_the_results": {"notes": ["VASP then ran HSE06 on five of the defect's structures and on the perfect cell, with the atoms held. Those are the states that were stable in r²SCAN or might become so, and the hybrid hasn't tested any other charge. The valence-band top is the perfect cell's highest level, moved by r²SCAN's step from its k-point to the true top, and the gap of 5.6 eV is HSE06's by our DFT code.", "The study in r²SCAN has these doubts. At a charge of −3, but for the move of the conduction-band bottom to HSE06's, electrons are bound hardly more deeply than in the perfect crystal, if at all, and may lie on the host. So that charge isn't counted. Whether a charge more negative than −1 is stable isn't known, since that turns on an energy that this method can't give. The hybrid ran only on its structures, so a level beside a charge of −3 isn't settled here either.", "As the Fermi level rises through the gap, the defect's charge seems to go from +1 to −1, then −3. (+1/−1) lies 3.46 eV above the valence-band top and 2.17 eV below the conduction-band bottom. It takes more than one electron at once (negative U), and there the charge 0 lies 0.33 eV higher. (−1/−3) isn't settled, and came out 5.28 eV above the valence-band top and 0.35 eV below the conduction-band bottom. It takes more than one electron at once (negative U), and there the charge −2 lies 0.15 eV higher.", "Counting from the valence-band top, the study from r²SCAN's energies, in the same gap, has (+1/−1) at 3.47 eV; (−1/−3) at 5.39 eV. Not all of that study's levels are settled.", "At a charge of +1, it has 2 Si at 1.76 Å, where O had 2 Si at 1.61 Å. At a charge of −1, it has 6 Si at 2.10 to 2.33 Å and 4 N at 2.44 to 2.52 Å, where O had 2 Si at 1.61 Å, and lies 1.3 Å off the site. At a charge of −3, it has 4 Si at 2.30 to 2.45 Å and 8 N at 2.56 to 2.71 Å, where O had 2 Si at 1.61 Å and 4 N at 2.61 Å (of which 2 Si are now 2.87 to 3.01 Å away), and lies 1.0 Å off the site, and 2 Si atoms have moved 1.0 Å away from the defect's site.", "HSE06 often makes so wide a gap too narrow, by a few tenths of an eV or, in the widest, by over 2 eV, so levels may lie further from one edge or both than is given, and one just inside the true gap may be missed."]}, "run_times": {"this_property": ["Our DFT code, r²SCAN single point (16 atoms, 45 k-points): 7 s on 4 vCPUs (AMD EPYC).", "Our DFT code, HSE06 single point with band energies (16 atoms, 32 k-points, bands at 3 k-points): 35 s on 16 vCPUs (AMD EPYC).", "Our DFT code, r²SCAN single point with band energies (16 atoms, 108 k-points, bands at 4 k-points): 18 s on 4 vCPUs (AMD EPYC).", "Our DFT code, r²SCAN DFPT Γ-point phonons, permittivity and Born charges with their ground state (16 atoms, 45 k-points, further k-points of its own for the field's response): 31 s on 16 vCPUs (AMD EPYC).", "pydefect, finite-size charge corrections, 21 runs: 1 to 4 s each on 4 vCPUs, summing to 44 s.", "Its runs, timed or not, include those on the perfect crystal, and the semilocal search for the defect's structures."]}}